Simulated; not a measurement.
{"material": "amorphous SiO₂/largely crystalline HfO₂ with an oxide layer of 75% Ce and 25% Al", "family": "dipole layers between amorphous silica and largely crystalline hafnia", "design": {"dopant": "Al", "codopant": "Ce", "share": 75}, "added_cations_1e14_per_cm2": {"Al": 1.81, "Ce": 5.44}, "method": "Learned potentials made this structure. NEP89 quenched the two films, and PET-MAD relaxed them, and then, with every mass set to 25 u, melted the middle of the stack at 5000 K, held it at 3200 K for 4.5 ps, cooled it to 1400 K in 9 ps and then to 100 K, and relaxed it. r²SCAN at 500 eV (PAW, Γ point, dipole correction) then relaxed it for up to 12 steps, towards 0.12 eV/Å. Atoms tagged 0 stayed where the potentials put them, and those tagged 2 moved as one body. The undoped stacks' and crystalline oxides' values were calculated beforehand in the DFT code, with the same PAW files. A threshold shift is the vacuum step of a blank, which is the same stack with a layer of HfO₂, less this stack's.", "check_against_measurements": "This method missed its check: for six elements, differences between mean shifts were 0.32 V off, where 0.25 was allowed and predicting no change gives 0.44. That supports a large change's direction, and not its size. The other quantities are unchecked. Measured with Al alone, in other stacks: +40 mV for each 10¹⁴/cm² (Suarez-Segovia et al., IEEE Electron Device Letters), and +0.12 V for 0.56 nm of its oxide (Zheng et al., IEEE Transactions on Electron Devices, 2022). No measured shift was compared for Ce.", "limits": "There is no silicon channel, gate metal or fixed charge, and the layer was put at the interface by hand. The potentials have no explicit long-range electrostatics. PET-MAD's energies favour large dipoles more than r²SCAN's do, so it probably exaggerates differences between layers. The slab's free faces can set its gap. The melt's height is fixed by an assumed volume for each oxide, which the added thickness mostly repeats.", "note": "This is one small glass. Its step scatters from glass to glass by 0.6 to 1.2 V, depending on the layer, so only the mean of many is a prediction. A state's shares are as the DFT code divides it among the atoms, and another division would give other shares.", "zero_of_the_shifts": "The blank only adds HfO₂ to HfO₂, which should shift nothing, yet its vacuum step lies 0.26 ± 0.05 V from that of the stack with no layer, for an unknown cause. So the zero of these shifts is unsure by about that much, and those from the blank were mostly more negative than the measured ones.", "threshold_shift_of_all_cells_V": {"mean": -0.369, "standard_error": 0.062, "cells": 121, "mean_from_the_stack_with_no_layer": -0.102}, "r2SCAN": {"vacuum_step_hafnia_less_silica_eV": -1.583, "slab_gap_eV": 1.756, "highest_filled_state_shares": {"O": 0.95, "Si": 0.0, "Hf": 0.04, "Al": 0.0, "Ce": 0.0}, "lowest_empty_state_shares": {"O": 0.04, "Si": 0.0, "Hf": 0.0, "Al": 0.0, "Ce": 0.96}, "threshold_shift_V": -0.061, "largest_force_left_eV_per_angstrom": 0.218, "dopants": {"Al": {"effective_coordination_number": 3.98, "oxygen_bond_angstrom": 1.765, "share_of_its_oxygens_on_Si": 0.12, "share_of_its_oxygens_on_Hf": 0.62}, "Ce": {"effective_coordination_number": 5.02, "oxygen_bond_angstrom": 2.221, "share_of_its_oxygens_on_Si": 0.14, "share_of_its_oxygens_on_Hf": 0.59}}, "Si_O_Si_bridges": 45, "oxygens_on_one_Si": 6, "O_O_bonds": 0}, "structure_from_the_learned_potentials": {"cell_angstrom": [10.5, 10.5, 29.0], "elements": "O Si Si O O Si Si O O Si O O Si O O O O O Si O O O O O O O O O Si O O Si O O O Si Si O O O Si O O O Si O O Si O O Si Si Si O Si O O O O Si O O Si Si Si O Si Si O O O O O O Hf O Hf Hf O O O O Hf Hf O Hf O O O O O O Hf Hf O O Hf Hf O O Hf O O Hf Hf O O O O Hf Hf O O Hf O O Hf O O O O O Hf O O Hf O Hf O Hf O O O O Hf O O O Hf O O O O Hf O O O O Al Ce Ce O O O O O O O Ce O Al O Ce O Ce O Ce", "tags": "01110100000101101000111101010101000000001111011110100011100101011101100111221122212122111222121122112212222111121121112212121211122222121122112111111111111111111111111", "positions_angstrom": [[0.079, 10.281, 7.512], [7.118, 3.079, 11.143], [7.274, 5.797, 10.593], [0.749, 3.707, 9.64], [1.404, 2.57, 7.308], [7.01, 3.563, 8.877], [5.028, 10.358, 6.876], [2.867, 2.865, 5.198], [10.083, 4.404, 7.531], [9.795, 4.608, 5.92], [2.537, 8.238, 8.28], [5.855, 3.339, 10.077], [1.362, 2.436, 5.686], [10.041, 3.516, 16.351], [5.785, 10.374, 13.794], [9.0, 10.304, 5.352], [8.153, 7.179, 10.782], [5.268, 10.115, 8.455], [1.043, 3.939, 8.108], [8.203, 4.44, 5.569], [8.533, 9.216, 9.058], [5.842, 6.217, 11.167], [2.263, 2.191, 10.931], [0.613, 8.892, 9.891], [4.459, 1.349, 6.572], [1.35, 10.433, 11.789], [0.972, 0.906, 5.296], [4.546, 8.095, 9.94], [0.024, 10.211, 5.874], [9.94, 0.52, 16.437], [4.045, 9.175, 6.343], [6.506, 1.313, 13.807], [6.815, 3.069, 7.352], [0.403, 8.743, 5.353], [2.076, 5.134, 7.713], [9.358, 0.05, 8.564], [3.682, 5.298, 7.935], [0.218, 3.483, 5.159], [10.279, 6.094, 5.47], [7.656, 1.917, 5.233], [4.423, 6.625, 10.568], [1.612, 4.653, 11.863], [7.721, 4.582, 11.633], [3.939, 0.043, 10.763], [0.621, 7.326, 6.093], [4.015, 5.491, 9.486], [6.771, 2.132, 12.373], [5.053, 9.622, 9.998], [6.544, 9.49, 10.727], [2.228, 7.192, 5.882], [2.749, 0.819, 11.62], [4.264, 2.882, 6.044], [7.805, 0.562, 6.098], [8.265, 0.832, 7.643], [0.086, 10.026, 10.891], [7.32, 5.191, 9.068], [8.09, 2.727, 9.834], [6.435, 10.212, 6.094], [4.238, 3.925, 7.301], [1.776, 6.216, 11.538], [4.31, 6.599, 7.181], [1.324, 6.495, 9.99], [3.308, 7.849, 6.891], [1.065, 3.278, 11.163], [1.151, 7.731, 8.953], [10.025, 0.702, 9.89], [7.058, 3.302, 5.781], [8.029, 8.835, 10.553], [1.819, 6.898, 15.213], [5.545, 3.432, 5.164], [0.199, 7.421, 7.678], [9.197, 9.42, 11.581], [3.294, 1.223, 13.064], [4.965, 4.98, 17.852], [4.279, 3.794, 22.315], [0.398, 3.797, 23.789], [5.914, 9.092, 19.63], [1.044, 1.962, 16.508], [5.695, 5.549, 21.832], [3.165, 5.544, 22.027], [2.839, 0.293, 23.837], [4.547, 7.264, 19.998], [6.943, 2.043, 23.415], [0.803, 5.579, 19.834], [8.416, 5.545, 22.027], [6.944, 9.043, 23.415], [7.826, 9.412, 17.186], [1.845, 7.282, 20.295], [10.293, 2.795, 12.017], [8.088, 7.293, 23.839], [5.648, 3.797, 23.787], [5.692, 2.047, 21.83], [3.323, 3.81, 18.408], [1.694, 9.042, 23.417], [0.795, 2.034, 14.557], [1.94, 0.188, 19.941], [1.694, 5.543, 23.418], [4.281, 7.295, 22.316], [10.182, 5.455, 18.153], [10.227, 2.046, 18.331], [1.694, 2.044, 23.415], [0.398, 0.297, 23.788], [3.333, 6.623, 11.737], [9.531, 3.794, 22.315], [9.53, 7.296, 22.315], [0.397, 7.299, 23.791], [0.443, 2.048, 21.832], [9.867, 0.313, 20.184], [2.848, 0.561, 16.303], [8.877, 3.753, 18.444], [6.041, 5.416, 19.515], [3.166, 9.043, 22.027], [10.23, 5.11, 14.117], [0.952, 1.96, 19.886], [8.089, 0.293, 23.838], [4.599, 3.83, 20.154], [8.877, 0.344, 18.305], [9.855, 3.848, 20.207], [2.839, 7.291, 23.84], [3.165, 2.046, 22.026], [1.894, 3.82, 19.924], [8.416, 9.045, 22.027], [3.382, 0.12, 18.316], [2.84, 3.794, 23.841], [8.03, 1.18, 14.368], [9.53, 0.295, 22.314], [4.608, 0.352, 20.131], [6.056, 2.011, 19.643], [9.826, 7.234, 20.142], [4.279, 0.295, 22.314], [5.647, 0.299, 23.788], [0.445, 5.549, 21.833], [8.416, 2.046, 22.025], [5.647, 7.298, 23.791], [0.793, 8.998, 19.801], [0.444, 9.048, 21.831], [10.066, 9.097, 18.263], [7.18, 3.733, 19.871], [6.944, 5.543, 23.417], [5.694, 9.048, 21.832], [4.975, 9.432, 17.982], [7.529, 4.029, 15.032], [8.09, 3.793, 23.84], [3.902, 0.181, 14.564], [10.465, 8.824, 14.218], [2.415, 5.794, 18.331], [7.542, 5.207, 17.882], [7.806, 8.133, 13.883], [3.078, 7.293, 19.024], [0.882, 5.424, 16.137], [6.218, 3.528, 16.368], [4.855, 2.222, 18.036], [6.984, 7.347, 19.403], [2.429, 8.795, 18.367], [7.623, 2.172, 17.878], [9.363, 7.096, 15.975], [5.475, 2.094, 14.826], [2.285, 3.725, 16.55], [9.223, 6.839, 13.519], [2.304, 1.954, 18.313], [1.596, 8.143, 13.991], [7.173, 0.223, 19.589], [8.708, 7.304, 17.972], [0.983, 7.191, 12.554], [8.79, 9.636, 15.22], [3.01, 9.102, 14.0], [9.55, 2.984, 14.086]]}, "structure_after_r2SCAN": {"cell_angstrom": [10.5, 10.5, 29.0], "elements": "O Si Si O O Si Si O O Si O O Si O O O O O Si O O O O O O O O O Si O O Si O O O Si Si O O O Si O O O Si O O Si O O Si Si Si O Si O O O O Si O O Si Si Si O Si Si O O O O O O Hf O Hf Hf O O O O Hf Hf O Hf O O O O O O Hf Hf O O Hf Hf O O Hf O O Hf Hf O O O O Hf Hf O O Hf O O Hf O O O O O Hf O O Hf O Hf O Hf O O O O Hf O O O Hf O O O O Hf O O O O Al Ce Ce O O O O O O O Ce O Al O Ce O Ce O Ce", "tags": "01110100000101101000111101010101000000001111011110100011100101011101100111221122212122111222121122112212222111121121112212121211122222121122112111111111111111111111111", "positions_angstrom": [[0.079, 10.281, 7.512], [7.431, 3.066, 11.104], [7.342, 5.799, 10.605], [0.787, 3.648, 9.635], [1.404, 2.57, 7.308], [7.111, 3.567, 8.866], [5.028, 10.358, 6.876], [2.867, 2.865, 5.198], [10.083, 4.404, 7.531], [9.795, 4.608, 5.92], [2.537, 8.238, 8.28], [6.072, 3.224, 10.136], [1.362, 2.436, 5.686], [10.882, 3.187, 16.415], [6.132, 10.477, 13.811], [9.0, 10.304, 5.352], [8.144, 7.208, 10.758], [5.268, 10.115, 8.455], [1.043, 3.939, 8.108], [8.203, 4.44, 5.569], [8.558, 9.221, 9.081], [5.883, 6.077, 11.225], [2.468, 2.083, 10.767], [0.642, 8.867, 9.929], [4.459, 1.349, 6.572], [1.403, 10.458, 11.784], [0.972, 0.906, 5.296], [4.81, 7.948, 9.772], [0.024, 10.211, 5.874], [10.528, 0.31, 16.315], [4.045, 9.175, 6.343], [6.966, 1.366, 13.788], [6.815, 3.069, 7.352], [0.403, 8.743, 5.353], [2.076, 5.134, 7.713], [9.358, 0.05, 8.564], [3.682, 5.298, 7.935], [0.218, 3.483, 5.159], [10.279, 6.094, 5.47], [7.656, 1.917, 5.233], [4.529, 6.561, 10.526], [1.972, 4.558, 11.698], [7.919, 4.6, 11.6], [3.925, -0.212, 10.69], [0.621, 7.326, 6.093], [4.053, 5.417, 9.485], [7.287, 2.031, 12.306], [5.138, 9.515, 9.947], [6.588, 9.506, 10.753], [2.228, 7.192, 5.882], [2.87, 0.717, 11.526], [4.264, 2.882, 6.044], [7.805, 0.562, 6.098], [8.265, 0.832, 7.643], [0.126, 10.035, 10.891], [7.32, 5.208, 9.065], [8.33, 2.818, 9.727], [6.435, 10.212, 6.094], [4.238, 3.925, 7.301], [1.878, 6.149, 11.471], [4.31, 6.599, 7.181], [1.314, 6.46, 9.971], [3.308, 7.849, 6.891], [1.325, 3.2, 11.081], [1.153, 7.72, 8.956], [10.063, 0.696, 9.879], [7.058, 3.302, 5.781], [8.076, 8.844, 10.586], [2.496, 6.714, 15.081], [5.545, 3.432, 5.164], [0.199, 7.421, 7.678], [9.232, 9.465, 11.613], [3.608, 1.13, 12.883], [6.053, 4.647, 17.772], [5.378, 3.463, 22.266], [1.496, 3.466, 23.741], [7.024, 8.802, 19.533], [1.998, 1.651, 16.529], [6.793, 5.218, 21.784], [4.264, 5.213, 21.978], [3.938, -0.038, 23.789], [5.629, 6.927, 19.931], [8.041, 1.712, 23.367], [1.923, 5.233, 19.795], [9.515, 5.214, 21.979], [8.042, 8.712, 23.367], [8.724, 8.992, 17.424], [2.93, 6.954, 20.254], [10.662, 2.689, 12.075], [9.187, 6.962, 23.79], [6.747, 3.466, 23.739], [6.791, 1.716, 21.781], [4.376, 3.477, 18.347], [2.793, 8.711, 23.368], [1.681, 1.685, 14.6], [3.022, -0.167, 19.907], [2.792, 5.212, 23.369], [5.379, 6.964, 22.268], [11.262, 5.134, 18.143], [11.301, 1.654, 18.298], [2.792, 1.712, 23.367], [1.497, -0.034, 23.74], [3.381, 6.752, 11.627], [10.63, 3.463, 22.267], [10.629, 6.965, 22.267], [1.496, 6.968, 23.743], [1.542, 1.717, 21.783], [10.954, -0.031, 20.146], [3.601, 0.211, 16.259], [9.945, 3.431, 18.424], [7.108, 5.104, 19.509], [4.265, 8.712, 21.979], [11.072, 4.67, 14.17], [2.041, 1.616, 19.852], [9.188, -0.038, 23.789], [5.667, 3.501, 20.086], [9.882, 0.001, 18.298], [10.963, 3.483, 20.157], [3.937, 6.96, 23.791], [4.264, 1.715, 21.978], [2.989, 3.484, 19.884], [9.514, 8.714, 21.979], [4.407, -0.243, 18.281], [3.938, 3.462, 23.792], [8.442, 1.119, 14.455], [10.628, -0.036, 22.266], [5.672, 0.032, 20.046], [7.113, 1.729, 19.587], [10.915, 6.935, 20.084], [5.378, -0.036, 22.266], [6.746, -0.033, 23.739], [1.543, 5.218, 21.784], [9.514, 1.714, 21.977], [6.746, 6.966, 23.742], [1.848, 8.663, 19.744], [1.543, 8.716, 21.783], [11.145, 8.814, 18.168], [8.244, 3.435, 19.875], [8.043, 5.212, 23.368], [6.793, 8.716, 21.784], [5.998, 9.101, 17.924], [8.494, 4.142, 14.863], [9.188, 3.462, 23.791], [4.178, -0.03, 14.316], [10.855, 8.627, 14.379], [3.519, 5.46, 18.288], [8.598, 4.9, 17.896], [8.235, 7.65, 14.414], [4.154, 6.964, 18.98], [1.8, 5.108, 16.037], [7.277, 3.318, 16.355], [5.943, 1.967, 17.926], [8.07, 7.008, 19.462], [3.471, 8.444, 18.309], [8.643, 1.876, 17.901], [10.297, 6.471, 16.013], [6.158, 2.396, 14.762], [3.16, 3.364, 16.564], [9.506, 6.145, 14.011], [3.411, 1.617, 18.307], [1.894, 7.889, 13.917], [8.237, -0.049, 19.622], [9.765, 6.987, 18.043], [1.051, 6.929, 12.617], [9.204, 9.465, 15.208], [3.247, 8.949, 13.724], [10.338, 2.591, 14.228]]}, "run_times": ["melt and quench of 2 cells with the learned potential PET-MAD, 64 runs (167 atoms): 2,063 to 5,557 s each on 4 vCPUs (AMD EPYC, Intel Xeon).", "r²SCAN relaxation, 128 runs (167 atoms): 404 to 10,695 s each on 16 vCPUs (AMD EPYC, Intel Xeon).", "HSE06 single point, 3 runs (167 atoms): 471 to 1,102 s each on 16 vCPUs (AMD EPYC, Intel Xeon)."]}